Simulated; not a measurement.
{"formula": "SbSI", "space_group": "Pnma", "property": "the electronic permittivity and Born charges in a chosen functional, on the same structure", "method": {"name": "the electrons' response, starting from the crystal as relaxed in r²SCAN+rVV10", "program": "our DFT code", "settings": {"functional": "pbesol"}, "run_in": "PBEsol", "as_run": ["Our DFT code calculated the response to a field by perturbation theory in PBEsol, on the structure from r²SCAN+rVV10."], "by_quantity": ["birefringence: PBEsol, on the structure from r²SCAN+rVV10, of the electrons alone, at long wavelengths; in size", "electronic permittivity: PBEsol, on the structure from r²SCAN+rVV10", "refractive index: PBEsol, on the structure from r²SCAN+rVV10, of the electrons alone, at long wavelengths"], "in_general": "Perturbation theory in the chosen functional, with no U, gives the electrons' response to a uniform field, with local fields and exchange and correlation. The structure and magnetic order stay the ground state's, so a difference between functionals is the electrons' alone. Against about 20 crystals' measurements, the mean permittivity in PBEsol was typically 10% high, in r²SCAN 4% high and in HSE06 2% off, more at narrow gaps. Our DFT code, or in a repeat VASP, gives the permittivity and the Born charges, and our own scripts impose the crystal's symmetry and the charges' sum rule, and take square roots for the indices."}, "notes": ["Our DFT code calculated the response to a field by perturbation theory in PBEsol, on the structure from r²SCAN+rVV10."], "structure": {"cell": {"a": 8.633, "b": 4.087, "c": 10.227}, "sites": [["Sb", "4c", 0.1176, 0.25, 0.1238], ["S", "4c", 0.346, 0.25, 0.4548], ["I", "4c", 0.0088, 0.25, 0.6731]], "relaxed_in": "r²SCAN+rVV10", "starting_structure": "a measured one from the Crystallography Open Database"}, "values": {"electronic_permittivity_in_PBEsol": 10.29, "refractive_index_in_PBEsol": 3.209, "birefringence_in_PBEsol": 1.008}, "notes_on_the_results": {"notes": ["Electronic permittivity ε∞, with the ions held: 7.26 along a, 13.71 along b and 9.91 along c, with a mean of 10.29. Well below the gap and above the vibrations, the mean gives a refractive index of 3.209, and the birefringence is 1.008.", "Born charges in e, as means over directions: Sb +4.22 (principal values +1.93, +3.86 and +6.85), S −2.15 (principal values −3.78, −1.99 and −0.67), I −2.07 (principal values −3.07, −2.49 and −0.64)."]}, "run_times": {"this_calculation": ["Our DFT code, PBEsol single point (12 atoms, 40 k-points): 10 s on 4 vCPUs (Intel Xeon).", "Our DFT code, PBEsol DFPT permittivity and Born charges with their ground state (12 atoms, 40 k-points, 1,152-point k-mesh for the field's response in a reduced basis): 2.0 min on 16 vCPUs (Intel Xeon).", "Together these used 32 vCPU-minutes."]}}